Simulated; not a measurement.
{"formula": "Sc2ZrGaO", "space_group": "P4/mmm", "property": "plasma frequency and Fermi velocity", "method": {"name": "r²SCAN", "program": "The DFT code and BoltzTraP2 26.3.1", "known_error": "In our tests on 28 metals, its plasma frequencies missed the measured ones by 13% in the median and were mostly too high, most of all in the magnets Fe and FeSn, at 1.7 and 2.6 times the measured."}, "notes": ["BoltzTraP2 interpolated the bands from 231 irreducible k-points. The sums over the Fermi surface are at 300 K, without spin–orbit coupling. The plasma frequency is Drude's, unscreened. All electrons are taken to have one mean free path λ, which isn't calculated. Correlations that make electrons heavier are left out."], "values": {"plasma_frequency_eV": 3.67, "rms_fermi_velocity_1e5_m_per_s": 3.6, "resistivity_times_mean_free_path_1e-16_ohm_m2": 13.7}, "structure": {"cell": {"a": 4.271, "c": 4.551}, "sites": [["Sc", "2e", 0, 0.5, 0.5], ["Zr", "1a", 0, 0, 0], ["Ga", "1c", 0.5, 0.5, 0], ["O", "1b", 0, 0, 0.5]], "relaxed_in": "r²SCAN", "starting_structure": "a calculated one from the Alexandria database"}, "ground_state": {"method": "r²SCAN", "program": "dft", "energy_above_hull_meV_per_atom": 106, "magnetic_order": "none"}, "notes_on_the_results": {"notes": ["On their own k-mesh, these sums have 0.66 states per eV and atom at the Fermi level.", "The resistivity times λ is 12.8 × 10⁻¹⁶ Ω m² in the ab plane and 16.0 along c, with a harmonic mean of 13.7."]}, "run_times": {"this_property": ["r²SCAN single point with band energies, 3 runs (5 atoms, 588 k-points): from 9 s (bands at 100 k-points) to 12 s (bands at 320 k-points) on 4 vCPUs, summing to 31 s.", "BoltzTraP2, band interpolation and Boltzmann transport, 2 runs (5 atoms, 3 bands): 5 s (100 irreducible k-points) and 5 s (231 irreducible k-points) on 4 vCPUs (AMD EPYC).", "Together these used 2.7 vCPU-minutes."]}}